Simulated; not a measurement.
{"formula": "Mo4Mn", "space_group": "I4/m", "property": "electric field gradients and quadrupole couplings", "method": {"name": "r²SCAN", "program": "dft", "known_error": "In our tests on 74 crystals, none a known magnet or with a U, 83 quadrupole couplings lay typically 10% from the measured ones, but small ones can be far off, and in four salts with nearly degenerate d orbitals Fe's Mössbauer splittings were mostly 1.6 to 3 times too large."}, "notes": ["The gradients are for atoms at rest. Vzz is the tensor's principal value of largest size. A coupling is the size of eQVzz/h, for the isotope's tabulated quadrupole moment Q (Stone, IAEA, INDC(NDS)-0833, 2021).", "The gradients are those of the magnetic state, whose order, uneven filling of the orbitals or slight distortion can give a site a gradient or an asymmetry that the structure's symmetry forbids. Where it makes a site's atoms differ, the largest is given. An NQR line leaves out the hyperfine field of that order, which would split it.", "The remaining notes are on the crystal's structure and ground state.", "r²SCAN can give a metal moments that are too large, or that the real one lacks, and can choose the wrong order."], "caution": "Some of these results are doubtful; see the notes after them.", "structure": {"cell": {"a": 6.944, "c": 3.164}, "sites": [["Mo", "8h", 0.1963, 0.3937, 0], ["Mn", "2a", 0, 0, 0]], "relaxed_in": "r²SCAN", "starting_structure": "a guess, made by putting other elements into a known structure and scaling its cell"}, "values": {"sites": {"Mo": {"Vzz_1e21_V_per_m2": 1.55, "asymmetry": 0.04, "isotope": "95Mo", "quadrupole_coupling_size_MHz": 0.824, "highest_NQR_line_MHz": 0.247}, "Mn": {"Vzz_1e21_V_per_m2": -0.1, "asymmetry": 0.0, "Vzz_axis": "along c", "isotope": "55Mn", "quadrupole_coupling_size_MHz": 0.836, "highest_NQR_line_MHz": 0.251}}}, "ground_state": {"method": "r²SCAN", "program": "dft", "energy_above_hull_meV_per_atom": 70, "magnetic_order": "antiferromagnetic"}, "notes_on_the_results": {"notes": ["At Mn, a coarser mesh of k-points changes the gradient by 14%.", "By Löwdin's projections, Mn's d orbitals hold 5.57 electrons, and dxy + dx²−y² − (dxz + dyz)/2 − dz² is −0.01, with z along the axis of Vzz. These counts move charge from anions to cations, so they compare only between sites with like neighbours, and to about 0.03 electron. A positive imbalance makes Vzz more positive, but uneven p orbitals, which aren't counted, often outweigh it.", "At Mo, a coarser mesh of k-points may change the gradient by up to a quarter, or by 0.04 × 10²¹ V/m² where it is small."]}, "run_times": {"this_property": ["r²SCAN single point with electric field gradients, 2 runs (10 atoms, spin-polarised): 32 s (1,200 k-points) and 54 s (2,548 k-points) on 16 vCPUs (AMD EPYC).", "r²SCAN single point (10 atoms, 550 k-points, spin-polarised): 20 s on 16 vCPUs (AMD EPYC).", "Together these used 28 vCPU-minutes."]}}